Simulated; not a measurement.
{"formula": "MgCuH3", "space_group": "Ama2", "property": "effective masses", "method": {"name": "r²SCAN without spin–orbit coupling or phonons, as the bare bands' conductivity masses, averaged over each edge's carriers at 300 K", "program": "The DFT code and BoltzTraP2 26.3.1", "known_error": "In our tests against HSE06 with spin–orbit coupling, r²SCAN's mean masses were 8% off for the electrons of 12 semiconductors and 13% off for the holes of nine, which were mostly too light."}, "notes": ["A carrier's mass is the harmonic mean over directions.", "The distance to the next band is the least at one k-point, among the states within 0.1 eV of the edge.", "Coordinates of k are in the reciprocal axes of the conventional cell.", "The remaining notes are on the crystal's structure and ground state.", "The gap in r²SCAN is typically 20 to 30% too narrow, by our tests."], "structure": {"cell": {"a": 5.386, "b": 8.061, "c": 4.413}, "sites": [["Mg", "4b", 0.25, 0.1926, 0], ["Cu", "4a", 0, 0, 0.4989], ["H", "4b", 0.25, 0.4908, 0.2299], ["H", "8c", 0.0067, 0.3351, 0.7956]], "relaxed_in": "r²SCAN", "starting_structure": "a calculated one from the Alexandria database"}, "values": {"electron_mass_mₑ": 0.41, "electron_masses_by_direction_mₑ": {"along b": 0.23, "along c": 0.46, "along a": 1.2}, "electron_density_of_states_mass_mₑ": 1.0, "effective_density_of_conduction_states_at_300_K_per_cm3": 2.5e+19, "conduction_bottom_at": "zone-boundary point k = (0, 0.5, 0.5)", "distance_to_the_next_conduction_band_eV": 0.85, "hole_mass_mₑ": 0.86, "hole_masses_by_direction_mₑ": {"along b": 0.56, "along c": 1.1, "along a": 1.3}, "hole_density_of_states_mass_mₑ": 0.91, "effective_density_of_valence_states_at_300_K_per_cm3": 2.2e+19, "valence_top_at": "Γ", "distance_to_the_next_valence_band_eV": 0.92}, "ground_state": {"method": "r²SCAN", "program": "dft", "energy_above_hull_meV_per_atom": 53, "magnetic_order": "none"}, "run_times": {"this_property": ["r²SCAN single point with band energies (10 atoms, 90 k-points, bands at 108 k-points): 16 s on 4 vCPUs (Intel Xeon).", "r²SCAN single point with band energies, 4 runs (10 atoms, 90 k-points): from 6 s (bands at 258 k-points) to 18 s (bands at 320 k-points) on 16 vCPUs (Intel Xeon), summing to 43 s.", "BoltzTraP2, band interpolation and Boltzmann transport (10 atoms, 3 bands, 592 irreducible k-points): 8 s on 4 vCPUs (AMD EPYC).", "Together these used 13 vCPU-minutes."]}}